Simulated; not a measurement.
{"formula": "YPO4", "space_group": "I4_1/amd", "property": "the electronic and static permittivities, Born charges and optical vibrations at Γ", "method": {"name": "the dielectric response, starting from the crystal as relaxed in HSE06", "program": "our DFT code", "run_in": "HSE06", "as_run": ["Our DFT code calculated the response to a field and the vibrations at Γ by perturbation theory in HSE06, for the relaxed crystal."], "by_quantity": ["birefringence: HSE06, of the electrons alone, at long wavelengths; in size", "refractive index: HSE06, of the electrons alone, at long wavelengths"], "in_general": "Perturbation theory gives the electronic permittivity and, except in most magnets, the Born charges. Where it can't take the ground state's functional, another stands in. Harmonic vibrations give the ions' part. Against measurements, r²SCAN's electronic permittivity was typically 5% off (HSE06's 2%), at worst 31% high or 66% low, and the top frequency 3%. Across 120 crystals, r²SCAN's static permittivity was typically 4% off below 20, and 21% above. Our DFT code gives the electrons' response and force constants. A repeat uses VASP. Our own scripts take slopes where runs give only forces or Berry phases, impose symmetry and sum rules, find the modes, and apply Gonze and Lee's formulas."}, "notes": ["Our DFT code calculated the response to a field and the vibrations at Γ by perturbation theory in HSE06, for the relaxed crystal."], "structure": {"origin_choice": 2, "cell": {"a": 6.913, "c": 6.007}, "sites": [["Y", "4a", 0, 0.75, 0.125], ["P", "4b", 0, 0.25, 0.375], ["O", "16h", 0, 0.0761, 0.2152]], "relaxed_in": "HSE06", "starting_structure": "a measured one from the Crystallography Open Database"}, "values": {"electronic_permittivity": 3.01, "static_permittivity": 8.6, "refractive_index": 1.734, "birefringence": 0.099, "lowest_optical_vibration_at_Γ_in_cm⁻¹": 125, "highest_vibration_at_Γ_without_the_longitudinal_shift_in_cm⁻¹": 1074, "highest_vibration_at_Γ_with_the_longitudinal_shift_in_cm⁻¹": 1202}, "notes_on_the_results": {"notes": ["Electronic permittivity ε∞, with the ions held: 2.89 in the plane of a and b and 3.24 along c, with a mean of 3.01. Well below the gap and above the vibrations, the mean gives a refractive index of 1.734, and the birefringence is 0.099, with the higher index for a field along c.", "Born charges in e, as means over directions: Y +3.89, P +3.70 (principal values +3.38, +3.38 and +4.36), O −1.90 (principal values −2.87, −1.78 and −1.05).", "Static permittivity, with the ions free and the cell held: 8.27 in the plane of a and b and 9.25 along c, with a mean of 8.60. Of the 5.59 that the ions add to the mean, 2.76 comes from the vibration at 216 cm⁻¹ (kinetic energy 49% Y, 39% O and 12% P), 1.67 from that at 297 cm⁻¹ (49% Y and 45% O) and 0.49 from that at 1003 cm⁻¹ (58% O and 42% P). The polar vibrations' mean frequency, weighted by what each adds and taken over inverse squares, is 262 cm⁻¹.", "Optical vibrations at Γ, without the longitudinal shift, run from 125 to 1074 cm⁻¹, and number 33. The lowest one's kinetic energy is 100% O, and the highest one's 54% O and 46% P. With the field that a long polar wave brings, the highest frequency in any direction is 1202 cm⁻¹."]}, "run_times": {"this_calculation": ["Our DFT code, HSE06 DFPT Γ-point phonons with their ground state (12 atoms, 4×4×4 k-mesh): 1.9 min on 16 vCPUs (AMD EPYC).", "Our DFT code, HSE06 single point (12 atoms, 3×3×3 k-mesh): 16 s on 16 vCPUs (AMD EPYC).", "Our DFT code, HSE06 DFPT permittivity and Born charges with their ground state (12 atoms, 3×3×3 k-mesh, 4×4×4 k-mesh for the field's response in a reduced basis, 3×3×3 k-mesh for the exact exchange in that response): 8.2 min on 16 vCPUs (Intel Xeon).", "Together these used 2.8 vCPU-hours."]}}